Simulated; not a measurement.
{"formula": "Ti2PdAuAl2", "space_group": "P-6m2", "property": "optical response and colour of a metal", "method": {"name": "r²SCAN", "program": "dft", "known_error": "In our tests on 21 metals, its reflectance near 633 nm missed the measured one by 4 percentage points in the median, but by 19 to 28 in copper, TiN and AuAl₂, and in an earlier test by 38 in VN."}, "notes": ["The spectrum is that of independent particles, without local fields or spin–orbit coupling. The free electrons' damping isn't calculated, but taken as 0.1 eV. The transitions between bands are smeared by 0.1 eV, and their lifetimes, which would smooth peaks and dips, are left out.", "A reflectance is a flat surface's at normal incidence, and the colour is that of its mirror reflection in daylight. They and ε are means over polarisations. The film is free-standing and has that mean ε, and the sunlight is AM1.5G. The sphere is far smaller than the wavelength, and a value for a range is a mean over photon energy.", "These are the figures of the magnetic order that is given, and can change much with that order. The plasma energy and colour can be far off if the moments are false.", "The lowest plasmon is taken as the first energy at which ε₁ rises through zero with an ε₂ under 2, or under 5 if that zero is sharp. The strongest peak of energy loss can lie far higher. Over 8 eV ε₁ often grazes zero, so the plasmon can be many eV wide, and another zero could have counted. Its energy hasn't been tested against measurement.", "The remaining notes are on the crystal's structure and ground state.", "r²SCAN can give a metal moments that are too large, or that the real one lacks, and can choose the wrong order."], "values": {"unscreened_plasma_energy_of_free_electrons_eV": 3.74, "least_unscreened_plasma_energy_over_polarisations_eV": 3.1, "polarisation_of_plasmon_and_onset": "along c", "lowest_plasmon_eV": 15.63, "interband_onset_eV": null, "reflectance_percent": {"450 nm": 43, "550 nm": 53, "633 nm": 56, "650 nm": 56}, "permittivity_at_633_nm": {"ε1": -0.84, "ε2": 21}, "interband_ε2": {"0.5 eV": 33, "0.75 eV": 33, "1 eV": 33, "1.25 eV": 27, "1.5 eV": 23, "2 eV": 20, "3 eV": 9.8, "5 eV": 12}, "plasmonic_quality_−ε1/ε2_at_633_nm": 0.04, "colour_CIELAB": {"L*": 78, "a*": 0, "b*": 10, "C*": 10}, "sunlight_absorbed_by_an_opaque_piece_percent": 45, "daylight_through_a_10_nm_film_percent": 27, "width_of_hyperbolic_range_eV": 0.0, "absorption_of_a_small_sphere_in_water_um2_per_um3": {"400 to 700 nm": 18, "700 to 1350 nm": 5.0}, "mean_interband_ε2_from_800_to_2500_nm": 30}, "structure": {"cell": {"a": 4.403, "c": 5.695}, "sites": [["Ti", "2g", 0, 0, 0.2413], ["Pd", "1c", "1/3", "2/3", 0], ["Au", "1f", "2/3", "1/3", 0.5], ["Al", "1d", "1/3", "2/3", 0.5], ["Al", "1e", "2/3", "1/3", 0]], "relaxed_in": "r²SCAN", "starting_structure": "a calculated one from the Open Quantum Materials Database"}, "ground_state": {"method": "r²SCAN", "program": "dft", "energy_above_hull_meV_per_atom": 33, "magnetic_order": "ferromagnetic"}, "notes_on_the_results": {"notes": ["The free electrons' plasma energy is 3.74 eV (3.1 across c and 4.8 along c). The plasmon is given for light polarised along c, where the crystal conducts best. That polarisation's ε₁ first rises through zero at 2.89 eV, but with an ε₂ of 7.6 that is too damped to count as a plasmon. The lowest zero that is sharp, or has little loss, is the plasmon at 15.63 eV.", "Up to 8 eV, the mean ε₂ of the transitions between bands has a local peak of 16 at 4.5 eV. For light polarised along c, the ε₂ of the transitions between bands is already over 1 at 0.3 eV, the lowest energy that is looked at, so no onset is given. A clear window, in which it stays under 1 just above the plasmon, is looked for only where the plasmon lies under 5 eV.", "At 633 nm, by axis, ε is 2.7 + 22i across c and −8.0 + 19i along c. Depending on the polarisation, it reflects 53% across c and 62% along c, a contrast of 9 points.", "Between 0.5 and 5 eV, a small sphere of it in water absorbs with its most prominent peak at 3.24 eV, where its cross-section for each volume is 27 μm² per μm³ and ε is 1.7 + 10i for the polarisation that absorbs most. By 5 eV that cross-section has risen further, to 42. The sphere's plasmon needs ε₁ near −3.5 and a small ε₂.", "From 0.55 eV to 2.07 eV, ε₁ is negative for one polarisation and positive for another, and that is the widest of several such stretches. But to count as hyperbolic it has to be larger in size than ε₂ in both, and no such range is 0.05 eV wide. Within that stretch it comes nearest at 0.73 eV, where ε is 10 + 32i across c and −15 + 45i along c."]}, "run_times": {"this_property": ["r²SCAN single point with independent-particle optics (6 atoms, 12×12×12 k-mesh, 80 bands, k·p interpolation between the k-points, spin-polarised): 2.1 min on 4 vCPUs (AMD EPYC)."]}}